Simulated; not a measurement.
{"formula": "Hf8Ti2FeSb5", "space_group": "I422", "property": "orbital make-up of the electronic states", "method": {"name": "r²SCAN, with Löwdin's projections of the states", "program": "our DFT code", "known_error": "In our tests on 61 crystals, our DFT code and VASP agreed within 0.05 eV on a centre and 1 point on a share nine times in ten, but another choice of orbitals often changes a share by 10 to 60% of itself, and typically moves a centre by 0.1 eV, or by 0.3 for an early metal's d and 0.7 for a metal's p."}, "notes": ["Our DFT code projects the states on free atoms' orbitals, made orthogonal by Löwdin's method, and our own script averages over energy, so counts and shares are approximate.", "A shell's centre is the mean energy of the middle 80% of its filled states, over all its element's atoms, and its marks are the means around their 10% and 90% points. Its count includes its share of the bonds, so a formally empty shell has one too.", "Energies are from the Fermi level, and states are counted down to −12 eV, or −17 for Hf 5d, Ti 3d, Sb 5s and Sb 5p. A shell may have gaps between its marks, so its centre is a mean and needn't be a level. Weight in a distant band can pull a mark far out, and the centre too.", "Densities of states are of both spins, and are converged to about 5%, except beside narrow peaks and in dips. Those at the Fermi level are averaged over about 0.1 eV, so beside a steep edge they take in its tail.", "The rest of the states lies in shells that aren't named, such as most elements' outer s, or in no orbital, as between the atoms. Most metals' empty p shells aren't projected on, so their neighbours' counts and shares take in part of that weight.", "These states are calculated without spin–orbit coupling, which would split Hf 5d and Sb 5p.", "The remaining notes are on the crystal's structure and ground state.", "r²SCAN can give a metal moments that are too large, or that the real one lacks, and can choose the wrong order."], "caution": "The crystal's structure or ground state is in some doubt; see the notes after the results.", "structure": {"cell": {"a": 10.907, "c": 5.436}, "sites": [["Hf", "16k", 0.0788, 0.2158, 0.2412], ["Ti", "4c", 0, 0.5, 0], ["Fe", "2a", 0, 0, 0], ["Sb", "2b", 0, 0, 0.5], ["Sb", "8j", 0.1579, 0.6579, 0.25]], "relaxed_in": "r²SCAN", "starting_structure": "a calculated one, made by putting other elements into a structure from the Materials Project or the Crystallography Open Database and relaxing it with the learned potential PET-OMat"}, "values": {"filled_shells": {"Hf 5d": {"electrons_per_atom": 3.3, "centre_eV": -2.02, "lower_mark_eV": -6.2, "upper_mark_eV": -0.4}, "Ti 3d": {"electrons_per_atom": 3.0, "centre_eV": -1.29, "lower_mark_eV": -4.1, "upper_mark_eV": -0.2}, "Fe 3d": {"electrons_per_atom": 6.7, "centre_eV": -2.39, "lower_mark_eV": -3.8, "upper_mark_eV": -0.6}, "Sb 5s": {"electrons_per_atom": 1.4, "centre_eV": -10.62, "lower_mark_eV": -11.4, "upper_mark_eV": -8.2}, "Sb 5p": {"electrons_per_atom": 3.6, "centre_eV": -4.04, "lower_mark_eV": -5.9, "upper_mark_eV": -2.2}}, "states_at_the_fermi_level_per_eV_per_atom": 0.66, "mean_states_per_eV_per_atom_in_ranges_from_the_fermi_level": {"−1.5 to 0 eV": 0.96, "−0.3 to 0 eV": 0.75, "0 to 0.3 eV": 0.54, "0 to 1.5 eV": 0.64}, "shares_at_the_fermi_level_percent": {"Hf 5d": 52, "Ti 3d": 26, "Fe 3d": 10, "Sb 5p": 4, "Sb 5s": 1, "the rest": 8}, "states_at_the_fermi_level_per_eV_per_atom_of_its_element": {"Hf 5d": 0.69, "Ti 3d": 1.38, "Fe 3d": 1.05, "Sb 5s": 0.011, "Sb 5p": 0.08}}, "ground_state": {"method": "r²SCAN", "program": "our DFT code", "energy_above_hull_meV_per_atom": 0, "magnetic_order": "ferromagnetic", "kind_of_order_is_decided_in_this_method": false}, "notes_on_the_results": {"notes": ["Within 1.5 eV of the Fermi level the density of states, per eV and atom and averaged over about 0.1 eV, is highest (1.28) at −0.90 eV. It stays above half of that from −1.28 to +0.03 eV. Within 1.5 eV of the Fermi level it is lowest (0.45) at +0.35 eV.", "The remaining notes are on the crystal's structure and ground state.", "The magnetic order is undecided, since the lowest states are too close to rank with confidence."]}, "run_times": {"this_property": ["Our DFT code, r²SCAN single point with density of states, 2 runs (16 atoms, 14×14×14 k-mesh for the density of states, spin-polarised): 6.2 min (7×7×7 k-mesh) and 14 min (11×11×11 k-mesh) on 16 vCPUs (AMD EPYC)."]}}